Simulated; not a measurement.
{"formula": "V2OF5", "space_group": "P1", "property": "a calculation that gave no result", "of": {"calculation": "a fit to the energies of spin orders", "settings": {"transition": "Curie"}}, "method": {"name": "a fit to the energies of spin orders, for the crystal as relaxed in r²SCAN+U (U = 1 eV on V)", "program": "The DFT code for the ground state"}, "notes": ["The remaining notes are on the crystal's structure and ground state.", "In our tests on five chlorides and bromides, the gap in r²SCAN with a U was up to 1.5 eV too narrow. We have tested no fluoride, whose gap may be several eV too narrow.", "r²SCAN+U can choose the wrong magnetic order, or give one to a crystal that really has none."], "caution": "The crystal's structure or ground state is in some doubt; see the notes after the results.", "structure": {"cell": {"a": 5.113, "b": 5.102, "c": 13.264, "alpha": 90.24, "beta": 90.07, "gamma": 119.56}, "sites": [["V", "1a", 0, 0, 0], ["V", "1a", 0.0187, 0.9918, 0.5085], ["V", "1a", 0.3538, 0.6375, 0.3342], ["V", "1a", 0.3721, 0.6688, 0.8416], ["V", "1a", 0.677, 0.3321, 0.1752], ["V", "1a", 0.6971, 0.3009, 0.6671], ["O", "1a", 0.4256, 0.4245, 0.2589], ["O", "1a", 0.7199, 0.9255, 0.9235], ["O", "1a", 0.7671, 0.0848, 0.5935], ["F", "1a", 0.0059, 0.3859, 0.7645], ["F", "1a", 0.0126, 0.6022, 0.2596], ["F", "1a", 0.0785, 0.3235, 0.4235], ["F", "1a", 0.1113, 0.7332, 0.9291], ["F", "1a", 0.2884, 0.9163, 0.4226], ["F", "1a", 0.3107, 0.3373, 0.9261], ["F", "1a", 0.3576, 0.0699, 0.089], ["F", "1a", 0.3587, 0.2679, 0.5893], ["F", "1a", 0.4113, 0.9915, 0.757], ["F", "1a", 0.6124, 0.585, 0.7524], ["F", "1a", 0.6209, 0.0066, 0.2598], ["F", "1a", 0.6838, 0.7205, 0.4272], ["F", "1a", 0.7625, 0.6758, 0.0936], ["F", "1a", 0.9687, 0.2742, 0.0909], ["F", "1a", 0.967, 0.6696, 0.5956]], "relaxed_in": "r²SCAN+U (U = 1 eV on V)", "starting_structure": "a calculated one from the Materials Project"}, "ground_state": {"method": "r²SCAN+U", "program": "dft", "energy_above_hull_meV_per_atom": 0, "magnetic_order": "ferrimagnetic", "kind_of_order_is_decided_in_this_method": false}, "notes_on_the_results": {"notes": ["The calculation in r²SCAN+U (U = 1 eV on V) gave no ordering temperature. The couplings were to be fitted to the energies of collinear orders. 14 runs were made, in cells of up to 48 atoms, of which 5 are left out, for moments that changed their sizes or directions. The k-meshes have 16 to 40 points. That leaves too few to fix the couplings, so there are no values. Spins that turn over or change size with their order don't follow a Heisenberg model.", "The remaining notes are on the crystal's structure and ground state.", "The magnetic order is undecided, since the lowest states are too close to rank with confidence."]}, "run_times": {"this_calculation": ["r²SCAN+U single point, 14 runs (spin-polarised): from 18 s (24 atoms, 40 k-points) to 59 s (48 atoms, 16 k-points) on 16 vCPUs (AMD EPYC), summing to 8.9 min."]}}